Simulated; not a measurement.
{"formula": "In2AsP", "space_group": "R3m", "property": "band gap", "method": {"name": "HSE06, without phonons or spin–orbit coupling, but for the values that name the coupling", "program": "dft"}, "notes": ["In our tests on 16 gaps under 4 eV, HSE06 with the coupling was 0.2 eV narrower than measured on average, and it can be 1 eV narrower in an ionic crystal."], "structure": {"cell": {"a": 4.23, "c": 20.728}, "sites": [["In", "3a", 0, 0, 0], ["In", "3a", 0, 0, 0.4955], ["As", "3a", 0, 0, 0.6224], ["P", "3a", 0, 0, 0.1231]], "relaxed_in": "r²SCAN+rVV10", "starting_structure": "a calculated one from the Alexandria database"}, "values": {"band_gap_eV": 0.83, "gap_type": "direct", "valence_top_at": "Γ", "conduction_bottom_at": "Γ", "least_direct_gap_eV": 0.83, "band_gap_with_spin_orbit_eV": 0.75}, "ground_state": {"method": "r²SCAN+rVV10", "program": "dft", "energy_above_hull_meV_per_atom": 6, "band_gap_eV": 0.52, "magnetic_order": "none"}, "notes_on_the_results": {"notes": ["The gap with spin–orbit coupling is HSE06's, less the 0.08 eV that the coupling takes from the gap in r²SCAN on this structure."], "on_the_method": {"known_error": "In our tests on 27 semiconductors to which it gave under 1 eV, HSE06 missed the measured gap by 0.2 eV on average."}}, "run_times": {"this_property": ["HSE06 single point with band energies (4 atoms, 196 k-points, bands at 2 k-points): 22 s on 16 vCPUs (AMD EPYC).", "r²SCAN single point, 2 runs (4 atoms): 6 s (108 k-points) and 7 s (392 k-points) on 4 vCPUs (AMD EPYC).", "r²SCAN single point with band energies, 4 runs (4 atoms, 242 k-points): from 6 s (bands at 19 k-points) to 13 s (bands at 150 k-points) on 4 vCPUs (AMD EPYC), summing to 31 s.", "r²SCAN+SOC single point with band energies (4 atoms, 196 k-points, with a search for the band edges over many further k-points): 10 s on 16 vCPUs (AMD EPYC).", "Together these used 11 vCPU-minutes.", "Of these, the runs added for a study of the band edges with spin–orbit coupling (methods run: r²SCAN, r²SCAN+SOC) used 5.6 vCPU-minutes.", "A calculation may also rest on runs that weren't added for it."]}}